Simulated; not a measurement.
{"conductor": "Rh (fcc)", "grain_boundary": "asymmetric 49.1° tilt boundary about [111], (0 1 -1)/(-4 5 -1)", "series": ["Asymmetric tilt boundaries about [111] in Rh (fcc)", "The asymmetric 49.1° tilt boundary about [111], (0 1 -1)/(-4 5 -1) in cubic conductors"], "method_of_the_energies": "Plane-wave PAW DFT in our DFT code, at 0 K, without vibrations or spin–orbit coupling. The periodic cell has 213 atoms, and two boundaries about 16 Å apart, which an inversion makes alike. r²SCAN relaxed its atoms (to 0.015 eV/Å, on a coarser mesh, and without the program's test for saddles) and its third vector. The energies are single points on a mesh of 24 k-points in the whole zone, in a single layer along the normal, with a Gaussian smearing of 0.15 eV extrapolated to none, and with the search for lower electronic states on. Those in PBEsol and RPBE are on r²SCAN's structures, scaled evenly to each method's own bulk volume. The plane waves fade out smoothly around 450 eV in r²SCAN, 450 eV in PBEsol and 450 eV in RPBE. The boundary's energy is the excess over the perfect crystal, strained as each grain is, on the same k-points in the plane, so that much of their error cancels.", "method_of_the_resistance": "Landauer transmission at zero bias between two semi-infinite perfect crystals, from plane-wave PAW DFT in our DFT code, in r²SCAN, PBEsol and LAK (the meta-GGA of Lebeda, Aschebrock and Kümmel), all on one structure. The junction's potential comes from a slab of 312 atoms, with about 15 Å or more of each crystal, k-points that span 38 Å or more, a Gaussian smearing of 0.1 eV and no search for lower electronic states. Each crystal's potential comes from a bulk run of its own. The plane waves fade out smoothly around 450 eV in r²SCAN, 360 eV in PBEsol and 570 eV in LAK. The conductance per area, G, is averaged over the electrons' energies at 300 K, with the atoms at rest, and is summed over 58 inequivalent k-points in r²SCAN, on a fixed mesh of 14×8. With G₁ and G₂ the perfect crystals' ballistic conductances, the specific resistance is 1/G − (1/G₁ + 1/G₂)/2, a formula that takes the arriving electrons' directions to be randomised. 1 fΩ m² is 10⁻¹⁵ Ω m². The junction is one boundary of the periodic cell, cut midway to the next on each side, and not relaxed again. The program's second, refined self-consistent run was left out.", "structure_found_by": "Learned potentials only proposed the structures. 2 independent searches, and one more from their best, made 3,113 trials on the learned NEP89 and PET-MAD-XS, many with annealing, that varied the grains' slide and the boundary's number of atoms. The learned PET-MAD ranked the best. r²SCAN relaxed 5 candidates, and this is the lowest that ended soundly, as the relaxation's mesh ranked them. No larger repeat was tried, and the search kept the boundary to a layer about 10 Å thick.", "tests": "These tests began from our usual meshes, which have a single layer of k-points along the normal. We tested one randomly drawn high-angle boundary in each of nine conductors, in r²SCAN. Grains about 1.7 times as thick changed the energy by at most 3%. Outside MoSi2, they changed the resistance by 4% in Cu and by under 2% in the rest. In six, 18 Å of each crystal in place of 11, and a finer sum over k-points, each changed the resistance by under 1%. MoSi2's changed by 7% with a longer slab and by 2% with a finer sum. Searches twice as long, from other seeds, changed the energy by at most 1.9% for eight boundaries in elemental metals and eight in compounds, but two of their resistances by 5 and 9%. For one boundary each in CoAl, RhAl, IrAl, NiSi and NiSi2, 22 Å of each crystal in place of 15 changed the resistance by at most 0.4%, though a crystal's potential had strayed by up to 0.5 eV. On 15 ordered grain boundaries in 11 conductors, 25 Å of each crystal in the slab changed the resistance by at most 0.5%. As a second code, SIESTA with TBtrans repeated 21 of our smaller general boundaries and faults in PBEsol, on the same structures and by the same formula. Of those, 9 had guests, and all were drawn at random. Our DFT code's whole resistance differed from SIESTA's by a median 0.9%, and by at most 19%.", "lab_check": "This method missed its lab check. As a share of what measured polycrystals show for each boundary crossed, which is itself uncertain by up to twofold, the median resistance of three to five clean general boundaries was about 110% in Al, 30% in Cu and 30% in Ni. Against less certain measurements it was about 110% in Ag, 50% in Au and 90% in Mo. In Zn the search gave too few boundaries to compare. Earlier studies by this method missed too, as real boundaries in bulk metals resisted more than the calculated ones. These energies haven't been compared with measurements.", "geometry": {"chosen": "As one of a series of tilts about [111], with unlike planes on the two sides.", "lower grain": {"plane": "(0 1 -1)", "along_x": "[-1 -1 -1]"}, "upper grain": {"plane": "(-4 5 -1)", "along_x": "[-1 -1 -1]"}, "disorientation_deg": 49.1, "that_smallest_equivalent_rotation's_axis_from_the_boundary's_normal_deg": 90, "within_Brandon's_limit_of": "Σ19, at 2.3° from it", "largest_strain_of_either_grain_in_the_plane_percent": 0.92, "r²SCAN_lattice_constants_A": [3.801, 3.801, 3.801]}, "energy_J_m2": {"r²SCAN": 1.53, "PBEsol": 1.7, "RPBE": 1.38}, "resistance": {"r²SCAN": {"specific_resistance_fOhm_m2": 0.41, "conductance_per_fOhm_m2": 1.189, "perfect_crystal's_ballistic_conductance_per_fOhm_m2": {"lower grain": 2.3, "upper grain": 2.34}, "percent_of_channels_reflected": {"lower grain": 48.4, "upper grain": 49.1}, "percent_that_must_reflect_for_want_of_a_channel_at_the_same_wavevector_of_this_cell": {"lower grain": 3.0, "upper grain": 4.0}, "change_in_the_resistance_on_every_other_k_point_percent": 0.8}, "PBEsol": {"specific_resistance_fOhm_m2": 0.418, "conductance_per_fOhm_m2": 1.174, "perfect_crystal's_ballistic_conductance_per_fOhm_m2": {"lower grain": 2.29, "upper grain": 2.33}, "percent_of_channels_reflected": {"lower grain": 48.7, "upper grain": 49.6}, "percent_that_must_reflect_for_want_of_a_channel_at_the_same_wavevector_of_this_cell": {"lower grain": 3.0, "upper grain": 4.0}, "change_in_the_resistance_on_every_other_k_point_percent": 1.5}, "LAK": {"specific_resistance_fOhm_m2": 0.398, "conductance_per_fOhm_m2": 1.211, "perfect_crystal's_ballistic_conductance_per_fOhm_m2": {"lower grain": 2.32, "upper grain": 2.35}, "percent_of_channels_reflected": {"lower grain": 47.9, "upper grain": 48.6}, "percent_that_must_reflect_for_want_of_a_channel_at_the_same_wavevector_of_this_cell": {"lower grain": 3.0, "upper grain": 4.0}, "change_in_the_resistance_on_every_other_k_point_percent": 0.0}}, "its_range_across_methods_as_percent_of_their_mean": 4.9, "resistivity_that_one_such_boundary_across_a_line_every_10_nm_would_add_uOhm_cm": {"r²SCAN": 4.1, "PBEsol": 4.18, "LAK": 3.98}, "resistance_over_that_of_a_wall_that_scatters_every_electron_at_random": {"r²SCAN": 0.95, "PBEsol": 0.97, "LAK": 0.93}, "copper_by_the_same_methods": {"of": "the same boundary", "specific_resistance_fOhm_m2": {"r²SCAN": 0.196, "PBEsol": 0.196, "LAK": 0.203}, "this_one's_over_that": {"r²SCAN": 2.1, "PBEsol": 2.1, "LAK": 2.0}}, "another_form_of_this_boundary": {"about": "In r²SCAN, the next form, as the relaxation's mesh ranked them.", "energy_J_m2": 1.55, "specific_resistance_fOhm_m2": 0.434}, "the_boundary": {"about": "In r²SCAN, against the perfect crystal with as many atoms. An atom is disturbed if its dozen or so nearest neighbours lie, as a root mean square, over 0.27 Å from their places on either side.", "repeat's_area_A2": 92.8, "excess_volume_A3_per_A2": 0.3, "disturbed_atoms_per_nm2": 38.8, "thickness_of_their_layer_A": 7.0, "change_in_pairs_within_3.24_A_per_nm2": {"Rh–Rh": -24.8}, "shortest_distances_A": {"Rh–Rh": {"here": 2.44, "in_the_bulk": 2.69}}, "roomiest_hole's_distance_to_its_atoms_A": {"here": 2.15, "in_the_bulk": 1.9}}, "structure": {"repeat_in_the_plane_A": [[6.5829, 0.0, 0.0], [0.0, 14.0925, 0.0]], "lower_crystal": {"fills_the_heights_below_A": -0.67, "vectors_A": [[-2.1943, 1.5658, 0.0], [-2.1943, -3.1317, 0.0], [2.1943, 0.7829, 1.3397]], "atoms_A": [["Rh", 4.389, 6.263, 0.0]]}, "atoms_between_A": [["Rh", 0.005, 4.695, -0.033], ["Rh", 2.203, 3.134, -0.024], ["Rh", 4.393, 1.567, -0.013], ["Rh", 4.392, 6.263, -0.001], ["Rh", 0.0, 0.0, 0.0], ["Rh", 2.191, 7.829, 0.001], ["Rh", 2.189, 12.525, 0.013], ["Rh", 4.38, 10.958, 0.024], ["Rh", -0.005, 9.397, 0.033], ["Rh", 0.006, 2.346, 1.31], ["Rh", 2.195, 5.485, 1.322], ["Rh", 4.393, 3.912, 1.324], ["Rh", 2.197, 0.783, 1.324], ["Rh", 0.003, 7.048, 1.338], ["Rh", 4.388, 13.308, 1.338], ["Rh", 2.193, 10.177, 1.363], ["Rh", -0.005, 11.737, 1.369], ["Rh", 4.385, 8.614, 1.373], ["Rh", -0.002, 4.694, 2.643], ["Rh", 2.198, 3.142, 2.647], ["Rh", 4.395, 1.565, 2.66], ["Rh", 0.002, -0.012, 2.668], ["Rh", 4.389, 6.273, 2.677], ["Rh", 2.193, 12.519, 2.685], ["Rh", 2.199, 7.837, 2.694], ["Rh", -0.002, 9.393, 2.709], ["Rh", 4.382, 10.953, 2.711], ["Rh", 2.201, 0.794, 3.977], ["Rh", 0.004, 2.342, 3.979], ["Rh", 0.003, 7.051, 3.987], ["Rh", 4.388, 3.931, 3.995], ["Rh", 4.393, 13.309, 3.999], ["Rh", 2.2, 5.499, 4.002], ["Rh", 6.572, 11.718, 4.052], ["Rh", 2.184, 10.171, 4.062], ["Rh", 4.382, 8.622, 4.097], ["Rh", 2.211, 3.147, 5.305], ["Rh", 4.406, 1.586, 5.311], ["Rh", 6.564, 4.674, 5.312], ["Rh", 2.186, 12.529, 5.324], ["Rh", 0.003, -0.016, 5.329], ["Rh", 4.363, 6.282, 5.385], ["Rh", 4.391, 10.942, 5.424], ["Rh", 6.571, 9.384, 5.444], ["Rh", 2.219, 7.856, 5.464], ["Rh", 0.001, 6.974, 6.53], ["Rh", 2.205, 0.807, 6.582], ["Rh", 4.417, 13.316, 6.648], ["Rh", 0.008, 2.347, 6.648], ["Rh", 2.185, 5.496, 6.667], ["Rh", 4.397, 3.957, 6.709], ["Rh", 2.198, 10.2, 6.753], ["Rh", 6.572, 11.705, 6.779], ["Rh", 4.413, 8.585, 6.922], ["Rh", 2.226, 12.593, 7.933], ["Rh", 0.047, 4.624, 7.958], ["Rh", 4.415, 1.629, 7.979], ["Rh", 2.172, 3.102, 7.993], ["Rh", 0.005, 0.036, 8.01], ["Rh", 4.366, 11.031, 8.094], ["Rh", 1.353, 8.209, 8.203], ["Rh", 5.353, 6.677, 8.644], ["Rh", 3.34, 5.149, 8.892], ["Rh", 1.087, 10.622, 9.11], ["Rh", 2.344, 0.849, 9.16], ["Rh", 4.356, 13.429, 9.208], ["Rh", 6.404, 2.434, 9.298], ["Rh", 5.501, 9.103, 9.37], ["Rh", 3.284, 7.625, 9.705], ["Rh", 1.109, 6.077, 9.95], ["Rh", 1.058, 13.052, 10.188], ["Rh", 5.486, 4.598, 10.325], ["Rh", 5.547, 11.544, 10.389], ["Rh", 3.308, 2.989, 10.463], ["Rh", 3.298, 10.143, 10.52], ["Rh", 1.092, 8.601, 10.854], ["Rh", 1.126, 1.519, 11.168], ["Rh", 5.496, 7.11, 11.219], ["Rh", 5.527, 0.07, 11.28], ["Rh", 3.287, 5.566, 11.461], ["Rh", 3.305, 12.625, 11.5], ["Rh", 1.117, 4.055, 11.757], ["Rh", 1.141, 11.063, 11.811], ["Rh", 5.484, 2.564, 12.044], ["Rh", 5.484, 9.586, 12.106], ["Rh", 3.283, 8.102, 12.354], ["Rh", 3.343, 1.051, 12.387], ["Rh", 1.113, 6.57, 12.65], ["Rh", 1.143, 13.595, 12.758], ["Rh", 5.508, 5.072, 12.951], ["Rh", 5.513, 12.109, 13.006], ["Rh", 3.309, 3.57, 13.201], ["Rh", 3.316, 10.608, 13.251], ["Rh", 1.112, 9.082, 13.565], ["Rh", 1.122, 2.064, 13.64], ["Rh", 5.496, 7.584, 13.839], ["Rh", 5.514, 0.545, 13.886], ["Rh", 3.302, 6.083, 14.113], ["Rh", 3.326, 13.126, 14.168], ["Rh", 1.111, 4.567, 14.445], ["Rh", 1.126, 11.597, 14.47], ["Rh", 5.508, 10.099, 14.74], ["Rh", 5.498, 3.062, 14.742], ["Rh", 3.302, 8.596, 15.003], ["Rh", 3.319, 1.552, 15.048], ["Rh", 1.102, 7.079, 15.307], ["Rh", 1.129, 0.031, 15.371], ["Rh", 5.489, 5.571, 15.601], ["Rh", 5.512, 12.616, 15.635], ["Rh", 3.306, 4.06, 15.87], ["Rh", 3.309, 11.107, 15.902]], "upper_crystal": {"fills_the_heights_above_A": 16.061, "vectors_A": [[-6.5829, 0.0, 0.0], [0.0, -7.0462, 0.0], [-2.1948, -1.5099, 0.2942]], "atoms_A": [["Rh", 3.308, 11.104, 15.914]]}}, "notes_on_the_results": {"doubts": ["In r²SCAN another form, within 0.03 J/m² of this one, resists 6% more."]}, "run_times": ["r²SCAN relaxation of the bulk, in our DFT code (1 atoms): 8 s on 16 vCPUs (AMD EPYC).", "r²SCAN relaxation of the two strained crystals, in our DFT code (1 atoms): 16 s on one H100.", "search for the boundary's low forms, on the learned potentials NEP89, PET-MAD-XS and PET-MAD, 3 runs: 1,870 to 1,939 s each on 32 vCPUs (AMD EPYC, Intel Xeon).", "r²SCAN relaxation of a form of the boundary, in our DFT code, 5 runs (211 to 217 atoms): 176 to 301 s each on 16 vCPUs (AMD EPYC, Intel Xeon, Intel Xeon 6975P-C).", "r²SCAN single points of the grains' perfect crystals, in our DFT code, 2 runs (1 atoms): 10 to 35 s each on 16 vCPUs (AMD EPYC).", "r²SCAN single point of the bicrystal, in our DFT code, 2 runs (213 to 214 atoms): 2,751 to 6,279 s each on 32 vCPUs (AMD EPYC, Intel Xeon).", "PBEsol relaxation of the bulk, in our DFT code (1 atoms): 6 s on 16 vCPUs (AMD EPYC).", "PBEsol single point of the bicrystal, in our DFT code (213 atoms): 3,486 s on 32 vCPUs (Intel Xeon).", "PBEsol single points of the grains' perfect crystals, in our DFT code (1 atoms): 66 s on 16 vCPUs (Intel Xeon).", "RPBE relaxation of the bulk, in our DFT code (1 atoms): 6 s on 16 vCPUs (AMD EPYC).", "RPBE single point of the bicrystal, in our DFT code (213 atoms): 3,865 s on 32 vCPUs (AMD EPYC 9755).", "RPBE single points of the grains' perfect crystals, in our DFT code (1 atoms): 47 s on 16 vCPUs (Intel Xeon).", "r²SCAN transmission in our DFT code, 2 runs (308 to 312 atoms): 244 to 258 s each on one H100.", "PBEsol transmission in our DFT code (312 atoms): 216 s on one H100.", "LAK transmission in our DFT code (312 atoms): 322 s on one H100."]}